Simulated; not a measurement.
{"formula": "Ti6VIr5", "space_group": "Cmmm", "property": "optical response and colour of a metal", "method": {"name": "r²SCAN", "program": "dft", "known_error": "In our tests on 21 metals, its reflectance near 633 nm missed the measured one by 4 percentage points in the median, but by 19 to 28 in copper, TiN and AuAl₂, and in an earlier test by 38 in VN."}, "notes": ["The spectrum is that of independent particles, without local fields or spin–orbit coupling. The free electrons' damping isn't calculated, but taken as 0.1 eV. The transitions between bands are smeared by 0.1 eV, and their lifetimes, which would smooth peaks and dips, are left out.", "A reflectance is a flat surface's at normal incidence, and the colour is that of its mirror reflection in daylight. They and ε are means over polarisations. The film is free-standing and has that mean ε, and the sunlight is AM1.5G. The sphere is far smaller than the wavelength, and a value for a range is a mean over photon energy. The dip is the lowest clear local minimum from 390 to 750 nm, and its place is only rough.", "The lowest plasmon is taken as the first energy at which ε₁ rises through zero with an ε₂ under 2, or under 5 if that zero is sharp. The strongest peak of energy loss can lie far higher. Over 8 eV ε₁ often grazes zero, so the plasmon can be many eV wide, and another zero could have counted. Its energy hasn't been tested against measurement."], "structure": {"cell": {"a": 4.294, "b": 12.875, "c": 6.398}, "sites": [["Ti", "4k", 0, 0, 0.2429], ["Ti", "8n", 0, 0.3354, 0.245], ["V", "2b", 0.5, 0, 0], ["Ir", "2c", 0.5, 0, 0.5], ["Ir", "4i", 0, 0.1675, 0], ["Ir", "4j", 0, 0.1674, 0.5]], "relaxed_in": "r²SCAN", "starting_structure": "a calculated one from the Alexandria database"}, "values": {"unscreened_plasma_energy_of_free_electrons_eV": 4.08, "least_unscreened_plasma_energy_over_polarisations_eV": 2.94, "polarisation_of_plasmon_and_onset": "along c", "lowest_plasmon_eV": 13.24, "interband_onset_eV": null, "reflectance_percent": {"450 nm": 49, "550 nm": 57, "633 nm": 62, "650 nm": 62}, "permittivity_at_633_nm": {"ε1": -2.6, "ε2": 32}, "dip_in_reflectance": {"wavelength_nm": 430, "reflectance_percent": 49}, "interband_ε2": {"0.5 eV": 51, "0.75 eV": 47, "1 eV": 43, "1.25 eV": 39, "1.5 eV": 36, "2 eV": 30, "3 eV": 18, "5 eV": 14}, "plasmonic_quality_−ε1/ε2_at_633_nm": 0.08, "colour_CIELAB": {"L*": 81, "a*": 1, "b*": 7, "C*": 8}, "sunlight_absorbed_by_an_opaque_piece_percent": 40, "daylight_through_a_10_nm_film_percent": 18, "width_of_hyperbolic_range_eV": 0.0, "absorption_of_a_small_sphere_in_water_um2_per_um3": {"400 to 700 nm": 12, "700 to 1350 nm": 3.5}, "mean_interband_ε2_from_800_to_2500_nm": 43}, "ground_state": {"method": "r²SCAN", "program": "dft", "energy_above_hull_meV_per_atom": 13, "magnetic_order": "none"}, "notes_on_the_results": {"notes": ["The free electrons' plasma energy is 4.08 eV (3.3 along a, 2.9 along b and 5.6 along c). The plasmon is given for light polarised along c, where the crystal conducts best. That polarisation's ε₁ first rises through zero at 1.37 eV, but with an ε₂ of 34 that is too damped to count as a plasmon. The lowest zero that is sharp, or has little loss, is the plasmon at 13.24 eV.", "Up to 8 eV, the mean ε₂ of the transitions between bands has a local peak of 22 at 4.0 eV. For light polarised along c, the ε₂ of the transitions between bands is already over 1 at 0.3 eV, the lowest energy that is looked at, so no onset is given. A clear window, in which it stays under 1 just above the plasmon, is looked for only where the plasmon lies under 5 eV.", "The absorption of a small sphere of it in water has no strong, clear peak between 0.5 and 5 eV, but rises to 35 μm² per μm³ by 5 eV. The sphere's plasmon needs ε₁ near −3.5 and a small ε₂.", "From 0.41 eV to 1.36 eV, ε₁ is negative for one polarisation and positive for another, and that is the widest of several such stretches. But to count as hyperbolic it has to be larger in size than ε₂ in both, and no such range is 0.05 eV wide. Within that stretch it comes nearest at 0.80 eV, where ε is 20 + 52i along a, 16 + 57i along b and −22 + 39i along c."]}, "run_times": {"this_property": ["r²SCAN single point with independent-particle optics (12 atoms, 320 k-points, 80-point k-mesh for the optics, 203 bands, k·p interpolation between the k-points): 3.1 min on 4 vCPUs (Intel Xeon Platinum 8488C)."]}}